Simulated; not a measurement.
{"formula": "CsCuS4", "space_group": "P2_12_12_1", "property": "dielectric response", "method": {"name": "r²SCAN perturbation theory for the field, and r²SCAN+rVV10 finite displacements for the vibrations, at 0 K", "program": "dft", "known_error": "In our tests against measurements, in r²SCAN, electronic permittivities over 5, in transition metals' compounds, were typically 16% too high (12 crystals), and static ones under 20 in those compounds were 13% off (10, mostly measured at room temperature)."}, "notes": ["Our six compounds of Cu had electronic permittivities 15 to 38% too high.", "The indices and the reflectance, at normal incidence, hold well below the gap and above the vibrations, and the polarisability is by Clausius and Mossotti's relation. A single permittivity is a mean over directions, and the single index and the reflectance follow from the mean electronic permittivity. The principal indices are listed lowest first, and the birefringence is their spread.", "Tensors have x along a and y in the plane of a and b, and a Born tensor is that of the atom at its site's listed position, with a row for each direction of the field. An element's sites are numbered in the structure's order.", "The listed frequencies are harmonic, at Γ and transverse, with each degenerate set given once. Stability away from Γ wasn't calculated.", "The static permittivity is for a cell that keeps its shape, so it leaves out any part from a piezoelectric strain.", "The remaining notes are on the crystal's structure and ground state.", "r²SCAN+rVV10 puts Cu's and Ag's filled d levels too high, so such a compound's gap is typically 0.6 to 1.1 eV too narrow, and can close."], "structure": {"cell": {"a": 5.208, "b": 8.713, "c": 13.472}, "sites": [["Cs", "4a", 0.1633, 0.0713, 0.3353], ["Cu", "4a", 0.0338, 0.1423, 0.0623], ["S", "4a", 0.0682, 0.568, 0.9239], ["S", "4a", 0.1212, 0.706, 0.5926], ["S", "4a", 0.1506, 0.3597, 0.8486], ["S", "4a", 0.1818, 0.9007, 0.0963]], "relaxed_in": "r²SCAN+rVV10", "starting_structure": "a measured one from the Crystallography Open Database"}, "values": {"static_permittivity": 6.87, "electronic_permittivity": 5.04, "ionic_permittivity": 1.83, "refractive_index": 2.25, "principal_refractive_indices": [1.934, 2.166, 2.586], "birefringence": 0.652, "reflectance_below_the_gap": 0.147, "electronic_polarisability_Å3_per_formula_unit": 20.9, "static_permittivity_tensor": [[8.61, 0, 0], [0, 6.64, 0], [0, 0, 5.36]], "electronic_permittivity_tensor": [[6.69, 0, 0], [0, 4.69, 0], [0, 0, 3.74]], "born_charges_e": [{"site": "Cs", "mean": 1.44, "tensor": [[1.22, -0.09, -0.06], [-0.05, 1.44, -0.22], [-0.02, -0.09, 1.66]]}, {"site": "Cu", "mean": 0.16, "tensor": [[0.05, -0.28, 0.15], [-0.08, 0.22, -0.08], [0.08, -0.11, 0.22]]}, {"site": "S1", "mean": 0.11, "tensor": [[0.94, -1.17, -0.01], [-0.82, -0.41, 0.03], [0.12, 0.33, -0.2]]}, {"site": "S2", "mean": -0.6, "tensor": [[-0.59, 0.15, -0.02], [0.35, -0.82, -0.07], [-0.16, 0.15, -0.4]]}, {"site": "S3", "mean": -0.09, "tensor": [[-0.21, 0.87, 0.4], [0.6, 0.41, -0.08], [0.04, -0.06, -0.47]]}, {"site": "S4", "mean": -1.02, "tensor": [[-1.41, -0.34, 0.32], [-0.74, -0.83, 0], [0.07, 0.01, -0.81]]}], "infrared_active_frequencies_cm-1": [22, 41, 42, 44, 48, 58, 58, 65, 68, 74, 76, 80, 80, 81, 98, 104, 106, 110, 119, 129, 130, 159, 160, 163, 167, 167, 178, 201, 202, 219, 228, 236, 237, 251, 266, 267, 272, 279, 279, 289, 290, 290, 355, 357, 361, 411, 411, 411, 481, 482, 483], "permittivity_that_each_adds": [0.06, 0.0, 0.09, 0.12, 0.0, 0.02, 0.25, 0.11, 0.05, 0.13, 0.02, 0.05, 0.27, 0.01, 0.01, 0.0, 0.0, 0.23, 0.03, 0.0, 0.06, 0.0, 0.0, 0.05, 0.0, 0.03, 0.01, 0.0, 0.02, 0.01, 0.02, 0.02, 0.0, 0.0, 0.0, 0.0, 0.0, 0.0, 0.0, 0.0, 0.0, 0.0, 0.01, 0.0, 0.05, 0.0, 0.0, 0.02, 0.04, 0.02, 0.0], "other_optical_frequencies_cm-1": [30, 34, 40, 55, 84, 98, 112, 118, 160, 177, 218, 226, 252, 273, 289, 360, 411, 481], "highest_polar_longitudinal_frequency_cm-1": 485}, "ground_state": {"method": "r²SCAN+rVV10", "program": "dft", "energy_above_hull_meV_per_atom": 5, "magnetic_order": "none"}, "notes_on_the_results": {"notes": ["Of the 1.83 that the ions add to the mean permittivity, 0.27 comes from the vibration at 80 cm⁻¹ (kinetic energy 47% S, 37% Cs and 16% Cu), 0.25 from that at 58 cm⁻¹ (39% Cs, 35% S and 25% Cu) and 0.23 from that at 110 cm⁻¹ (56% S, 27% Cs and 16% Cu). The lowest vibration that adds 0.1 or more is at 44 cm⁻¹ (92% Cs), and adds 0.12. The polar vibrations' mean frequency, weighted by what each adds and taken over inverse squares, is 72 cm⁻¹. That leaves out those under 42 cm⁻¹, which together add only 0.06.", "The lowest optical vibration's kinetic energy is 40% Cs, 39% S and 21% Cu, and the highest one's 100% S."]}, "run_times": {"this_property": ["r²SCAN+rVV10 finite-difference Γ-point phonons with their ground state (24 atoms, 30 k-points): 5.9 min on 16 vCPUs (Intel Xeon).", "r²SCAN DFPT permittivity and Born charges with their ground state (24 atoms, 30 k-points, further k-points of its own for the field's response): 71 s on 16 vCPUs (AMD EPYC).", "Together these used 1.9 vCPU-hours."]}}